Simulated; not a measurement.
{"formula": "Sr2YTaO6", "space_group": "P2_1/c", "property": "point defect", "of": {"defect": "Y vacancy"}, "method": {"name": "HSE06 supercell at one k-point, with the atoms held where r²SCAN left them after a search in PBEsol, and corrected for its size", "program": "VASP 6.6.1, with our DFT code for the band gap and the permittivities, and pydefect 0.10.1 for the correction", "known_error": "This sort of defect wasn't checked systematically, but donors' levels deeper than 0.1 eV were 0.3 eV from measured ones on average, and anion vacancies' 0.5 eV; it binds localised holes less deeply than our study in r²SCAN, by up to 2 eV in the widest gaps."}, "notes": ["Charges from +3 to −3 were calculated, in a supercell of 80 atoms whose images lie 11.6 Å apart. There, at one mean-value k-point, away from Γ, VASP relaxed 55 defect structures with PBEsol, and then, with r²SCAN, the best at each charge that the defect held. A relaxation stops, often at its first step in the second functional, once it is predicted to gain under 4 meV more in the first or 8 meV in the second, and that gain is counted. One that runs out of steps may have up to 50 meV left. The size correction (after Kumagai and Oba) uses a static permittivity of 24 to 29 by axis.", "At a charge of −1 or above, the vacancy's holes can bond the anions around it in many ways. So further starting structures brought those anions together, or moved one towards the empty site. The most promising new structures, if any, were also relaxed in r²SCAN, and count where it finds them clearly lower. A still lower one isn't ruled out.", "Only the nearest neighbours are listed, so longer bonds may be left out.", "The remaining notes are on the crystal's structure and ground state.", "In a wide-gap oxide of Ti, V, Nb, Ta, Mo or W, the gap in r²SCAN is typically 0 to 15% below the measured edge of absorption, by our tests."], "caution": "Some of these results are doubtful; see the notes after them.", "structure": {"cell": {"a": 5.808, "b": 5.883, "c": 10.069, "beta": 125.03}, "sites": [["Sr", "4e", 0.258, 0.0362, 0.7497], ["Y", "2a", 0, 0, 0], ["Ta", "2d", 0.5, 0, 0.5], ["O", "4e", 0.1848, 0.0237, 0.2655], ["O", "4e", 0.2678, 0.6973, 0.041], ["O", "4e", 0.3502, 0.226, 0.0447]], "relaxed_in": "r²SCAN", "starting_structure": "a measured one from the Crystallography Open Database"}, "values": {"host_band_gap_eV": 5.47, "stable_charges": null, "transition_levels": [{"charges": "+3/+2", "above_valence_band_eV": 0.97, "below_conduction_band_eV": 4.5}, {"charges": "+2/+1", "above_valence_band_eV": 1.19, "below_conduction_band_eV": 4.29}, {"charges": "+1/0", "above_valence_band_eV": 1.43, "below_conduction_band_eV": 4.04}, {"charges": "0/-3", "above_valence_band_eV": null, "below_conduction_band_eV": null}]}, "ground_state": {"method": "r²SCAN", "program": "our DFT code", "energy_above_hull_meV_per_atom": 0, "magnetic_order": "none"}, "notes_on_the_results": {"notes": ["VASP then ran HSE06 on seven of the defect's structures and on the perfect cell, with the atoms held. Those are the states that were stable in r²SCAN or might become so, and the hybrid hasn't tested any other charge. The valence-band top is the perfect cell's highest level, moved by r²SCAN's step from its k-point to the true top, and the gap of 5.5 eV is HSE06's by our DFT code. These values leave out spin–orbit coupling, which narrows the ground state's gap by 0.05 eV.", "The study in r²SCAN has these doubts. The closed shell at a charge of −1 came out unstable beside a stable open one, from whose structure it wasn't started. So a lower form or spin of it may have been missed, and its energy and levels aren't settled. With the Fermi level at the valence-band top, Ta on Y's site and a distant vacancy of Ta together may cost less, so there this vacancy may turn into such a pair. By this method a hole also traps itself in the perfect crystal, by 0.72 eV, so no more than the rest of its depth binds it to the defect. The hybrid ran only on its structures, so a level beside a charge of −1 isn't settled here either.", "A hybrid can put a charge's structures and spins in another order than r²SCAN does, and tends to favour bonds between anions. So any other one that r²SCAN had relaxed was to be repeated too, if by r²SCAN's differences of energy it would come within 0.2 eV of being stable in HSE06, or within 0.8 eV where it has more such bonds than r²SCAN's choice. That added three runs, at a charge of +3, +1 and 0. For the charge of +3, a state with one more such bond lies 0.20 eV below the first one that HSE06 ran, and takes its place. r²SCAN had put it about as low as its own choice.", "As the Fermi level rises through the gap, the defect's charge seems to go from +3 to +2, then +1, then 0, then −3. (+3/+2) lies 0.97 eV above the valence-band top and 4.50 eV below the conduction-band bottom. (+2/+1) lies 1.19 eV above the valence-band top and 4.29 eV below the conduction-band bottom. (+1/0) lies 1.43 eV above the valence-band top and 4.04 eV below the conduction-band bottom. (0/−3) isn't settled, and came out 1.49 eV above the valence-band top and 3.99 eV below the conduction-band bottom. It takes more than one electron at once (negative U), and there the charge −1 lies 0.55 eV higher and −2 lies 0.34 eV higher.", "At a charge of −3, its 6 nearest O (at first 2.24 Å away) move about 0.1 Å outwards. At a charge of 0, with one unpaired electron and 93% of the atoms' spin on two O, one O atom nearby moves 1.6 Å, and then has 1 O at 1.36 Å. At a charge of +1, one O atom nearby moves 2.0 Å, and then has 2 O at 1.47 to 1.50 Å. At a charge of +2, with one unpaired electron and 94% of the atoms' spin on three O, one O atom nearby moves 2.0 Å, and then has 2 O at 1.34 to 1.39 Å. At a charge of +3, one O atom nearby moves 2.3 Å, into the empty site, and then has 2 O at 1.45 Å, while one other O atom moves 1.7 Å, and 4 atoms have between them formed 3 O–O bonds of 1.46 Å.", "At a charge of 0, HSE06 leaves a force of 1.8 eV/Å, net of any in the perfect cell, on an atom, so that state might gain up to some tenths of an eV by relaxing. With self-interaction taken out, the study in r²SCAN traps a hole 1.51 eV from the valence-band top, at a charge of −2. Methods can differ by half an eV or more on such a carrier, even on one structure.", "Where this defect's charge is +3, +2 or +1, an atom has left its site, or a carrier lies some way off, so the defect has no clear centre. The size correction's point charge is then put at whichever of several places, among the defect's parts, makes the correction largest. One point charge describes so extended a defect only roughly, so those energies and their levels are less sure.", "The charge +2 is stable by only 0.11 eV, which is within this method's error, so it may not be stable at all. In the study in r²SCAN, the last hole at a charge of +3 is bound hardly more deeply, if at all, than one that traps itself in the perfect crystal, which gains 0.72 eV with its self-interaction avoided. So it may belong or pass to the host, and that charge may not be stable. In such a compound of Ta, HSE06's gap may be too wide as well as too narrow, and the levels' depths err with it."]}, "run_times": {"this_property": ["Our DFT code, r²SCAN single point (20 atoms, 36 k-points): 21 s on 4 vCPUs (Intel Xeon).", "Our DFT code, HSE06 single point with band energies (20 atoms, 24 k-points, bands at 4 k-points): 85 s on 16 vCPUs (AMD EPYC).", "Our DFT code, r²SCAN single point with band energies (20 atoms, 64 k-points, bands at 4 k-points): 37 s on 4 vCPUs (Intel Xeon).", "Our DFT code, r²SCAN DFPT Γ-point phonons, permittivity and Born charges with their ground state (20 atoms, 36 k-points, further k-points of its own for the field's response): 33 s on 16 vCPUs (AMD EPYC).", "pydefect, finite-size charge corrections, 74 runs: 2 to 3 s each on 4 vCPUs, summing to 2.8 min.", "Its runs, timed or not, include those on the perfect crystal, and the semilocal search for the defect's structures."]}}